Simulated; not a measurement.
{"formula": "Fe4RhAu", "space_group": "F-43m", "property": "magnetocrystalline anisotropy and orbital moments", "method": {"name": "r²SCAN with spin–orbit coupling, by second variation with a local stand-in for r²SCAN's exchange–correlation kernel in the spins' response", "program": "dft", "known_error": "We haven't tested its orbital moments against measurements."}, "notes": ["Orbital moments are means over a site's atoms, within atomic spheres, in second variation, and positive where parallel to the atom's spin.", "The finest k-mesh has 512 points, with 55 empty bands and a smearing of 0.1 eV.", "The remaining notes are on the crystal's structure and ground state.", "r²SCAN puts the magnetic metals Cr, Fe and Co too low in energy beside many of their compounds, so one that has been made can seem unstable, most of all where that element is among its competing phases.", "The magnetic orders were compared without spin–orbit coupling, which is strong on Rh, and can change which is lowest.", "r²SCAN can give a metal moments that are too large, or that the real one lacks, and can choose the wrong order."], "structure": {"cell": {"a": 6.807}, "sites": [["Fe", "16e", 0.6259, 0.6259, 0.6259], ["Rh", "4a", 0, 0, 0], ["Au", "4c", 0.25, 0.25, 0.25]], "relaxed_in": "r²SCAN", "starting_structure": "a calculated one from the Alexandria database"}, "values": {"anisotropy_constant_MJ_per_m3": null, "spin_magnetisation_T": 1.76, "orbital_moments_μB": {"spins along a": {"Fe": 0.038, "Rh": 0.029, "Au": 0.049}}}, "ground_state": {"method": "r²SCAN", "program": "dft", "energy_above_hull_meV_per_atom": 136, "magnetic_order": "ferromagnetic"}, "notes_on_the_results": {"notes": ["Spin–orbit coupling is added to the collinear state by second variation. In r²SCAN the spin moments within atomic spheres are Fe 2.86, Rh 0.78, Au 0.11 μB.", "The crystal and its order are cubic, so to second order in the coupling no direction is favoured. The fourth-order constant that is left isn't calculated. In a metal it is usually some hundredths of a MJ/m³, but can be much more where an atom has a large orbital moment."]}, "run_times": {"this_property": ["r²SCAN single point with force-theorem magnetic anisotropy (6 atoms, 8×8×8 k-mesh, spin-polarised): 58 s on 4 vCPUs (Intel Xeon)."]}}